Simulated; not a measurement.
{"material": "Sr on 4H-SiC(0001)", "family": "contacts to silicon carbide", "design": {"semiconductor": "4H-SiC", "face": "(0001)", "contact": "Sr"}, "name": "Sr on 4H-SiC(0001)", "semiconductor": "4H-SiC", "semiconductor_face": "(0001)", "contact": "Sr", "contact_structure": "fcc", "contact_space_group": "Fm-3m", "spin": "none, so any magnetic order is left out", "terminating_element": null, "segregated_element": null, "method": "Periodic cells of alternating semiconductor and contact, each with two interfaces and its own orientation of the contact, which takes the strain. The learned potential PET-MAD chose each cell's endings and arrangement. Our DFT code then relaxed all but the semiconductor's middle in r²SCAN (PAW, 480 eV). A barrier joins r²SCAN's Fermi level to the bulk's HSE06 band edges through the electrostatic potential in that middle, with spin–orbit coupling in the valence edge. It is the named face's, and the interface energy is the mean of that face's and the opposite one's. The interface energy is against the bulk semiconductor and the strained contact, whose strain energy is the learned potential's, at the chemical potentials given, and against the pure element for any added atoms. A relaxation has settled once its forces are under 0.12 eV/Å and the next step promises under 0.03 eV, or once they are under 0.35 eV/Å and two steps have gained under 0.03 eV.", "check_against_measurements": {"summary": "This method failed its comparison with measurements on such contacts. Against 8 published barriers of cleanly laid or reacted contacts on bare 6H-SiC, it was 0.39 eV off (root mean square), and 0.18 eV too high on average. Seven more, on oxygen-covered 3C-SiC, were 0.71 eV too low. Over all 15, the difference between two contacts was 0.51 eV off, which is worse than the 0.41 eV of predicting none, and had the right sign in only 12 of 23 pairs that differ by 0.2 eV or more. Most compounds, and interface energies, are unchecked. The calculated gaps are 0.11 to 0.14 eV under the measured ones in Hara's thesis (Kyoto University). So these values are this method's, and aren't known to be a real contact's.", "properties": {}}, "notes": ["on this polar face the barrier is rough, as the potential's slope in the semiconductor's middle is followed in a straight line to the face", "every interface is clean and at 0 K; the search lets the outer 3 to 4 Å of each crystal mix, which for a reactive metal can take up most or all of the contact, as that may be only 11 Å thick", "the search is short and can miss the lowest arrangement, and the barriers have no image lowering or band bending", "the k-mesh is shifted to leave out the zone's centre, so states at a band's very edge aren't sampled; a negative barrier means that the Fermi level lies in the band, and its size is rough", "VASP supplied the band edges' small steps from the k-mesh to the true extrema, and the spin–orbit shift", "the search could add or remove outer atoms, so the element that meets the contact needn't be the one that usually ends this face"], "caution": "Some of these results are doubtful; see the notes after them.", "electron_barrier_eV": 1.61, "hole_barrier_eV": 1.52, "hse06_band_gap_eV": 3.14, "interface_energy_J_per_m2": 1.35, "values_are": "means over the cells", "cells_without_a_result": 0, "barrier_standard_error_eV": 0.19, "barrier_standard_error_is": "from the 0.27 eV by which such a contact's cells usually scatter", "chemical_potentials_against_the_elements_eV": {"Si": -0.36, "C": -0.36, "Sr": 0.0}, "cells": [{"contact_face": "(111)", "contact_strains_percent": [-5.7, -5.7], "area_angstrom2": 57.4, "formula": "C63Si64Sr20", "electron_barrier_eV": 1.67, "hole_barrier_eV": 1.46, "interface_energy_J_per_m2": 1.33, "rough_electron_barrier_at_the_opposite_face_eV": 2.76, "k_mesh": [4, 4, 1], "largest_force_eV_per_angstrom": 0.172, "relaxation_settled": true, "thickest_mixed_layer_angstrom": 2.1, "contact_atoms": 20, "contact_atoms_over_3.6_angstrom_from_the_semiconductors": 9, "structure_from_the_learned_potential": {"lattice_angstrom": [[-1.538, 7.991, 0.0], [-6.152, -5.327, 0.0], [-0.947, -3.151, 40.48]], "species": ["Sr", "Sr", "Sr", "Sr", "C", "C", "C", "C", "C", "C", "C", "Si", "Si", "Si", "Si", "Si", "Si", "Si", "C", "C", "C", "C", "C", "C", "C", "Si", "Si", "Si", "Si", "Si", "Si", "Si", "C", "C", "C", "C", "C", "C", "C", "Si", "Si", "Si", "Si", "Si", "Si", "Si", "C", "C", "C", "C", "C", "C", "C", "Si", "Si", "Si", "Si", "Si", "Si", "Si", "C", "C", "C", "C", "C", "C", "C", "Si", "Si", "Si", "Si", "Si", "Si", "Si", "C", "C", "C", "C", "C", "C", "C", "Si", "Si", "Si", "Si", "Si", "Si", "Si", "C", "C", "C", "C", "C", "C", "C", "Si", "Si", "Si", "Si", "Si", "Si", "Si", "C", "C", "C", "C", "C", "C", "C", "Si", "Si", "Si", "Si", "Si", "Si", "Si", "C", "C", "C", "C", "C", "C", "C", "Si", "Si", "Si", "Si", "Si", "Si", "Si", "Sr", "Sr", "Sr", "Sr", "Si", "Sr", "Sr", "Sr", "Sr", "Sr", "Sr", "Sr", "Sr", "Sr", "Sr", "Sr", "Sr"], "cartesian_positions_angstrom": [[-3.083, 1.776, -12.504], [-6.375, -1.317, -12.409], [-2.576, -1.813, -12.404], [-6.443, 3.129, -12.408], [-4.617, -2.665, -10.551], [-1.562, 2.676, -10.433], [-3.058, 0.009, -10.432], [-4.619, 2.638, -10.432], [-3.076, 5.329, -10.343], [-7.692, 2.659, -10.342], [-6.159, 0.001, -10.346], [-6.175, -3.539, -9.848], [-4.618, 4.415, -9.847], [-4.597, -0.878, -9.847], [-1.518, -0.87, -9.785], [-1.568, 4.448, -9.787], [-6.15, 1.746, -9.785], [-3.078, 1.775, -9.743], [-4.63, 4.436, -7.889], [-6.148, -3.541, -7.889], [-4.607, -0.902, -7.889], [-3.078, 1.773, -7.845], [-6.149, 1.773, -7.848], [-1.542, -0.887, -7.848], [-1.542, 4.433, -7.849], [-6.157, 3.552, -7.267], [-6.148, -1.776, -7.266], [-3.078, -1.784, -7.267], [-1.527, 0.889, -7.256], [-3.087, 3.558, -7.256], [-4.618, 0.872, -7.255], [-1.539, 6.212, -7.25], [-1.535, 0.89, -5.345], [-3.08, 3.552, -5.345], [-6.149, -1.776, -5.348], [-1.538, 6.214, -5.34], [-3.077, -1.78, -5.349], [-4.613, 0.882, -5.344], [-6.153, 3.552, -5.349], [-6.15, -3.551, -4.735], [-1.538, 4.438, -4.737], [-4.613, -0.892, -4.735], [-6.152, 1.775, -4.737], [-1.539, -0.889, -4.737], [-3.076, 1.775, -4.736], [-4.617, 4.439, -4.735], [-6.152, -3.552, -2.836], [-1.538, 4.44, -2.836], [-4.614, -0.888, -2.836], [-6.152, 1.776, -2.836], [-1.538, -0.888, -2.836], [-3.076, 1.776, -2.836], [-4.614, 4.44, -2.836], [-4.614, -2.664, -2.205], [-6.152, 0.0, -2.205], [-3.076, 0.0, -2.205], [-4.614, 2.664, -2.205], [0.0, 0.0, -2.205], [-1.538, 2.664, -2.205], [-3.076, 5.327, -2.205], [-4.614, -2.664, -0.312], [-6.152, 0.0, -0.312], [-3.076, 0.0, -0.312], [-4.614, 2.664, -0.312], [0.0, 0.0, -0.312], [-1.538, 2.664, -0.312], [-3.076, 5.327, -0.312], [-6.152, -3.552, 0.312], [-1.538, 4.44, 0.312], [-4.614, -0.888, 0.312], [-6.152, 1.776, 0.312], [-1.538, -0.888, 0.312], [-3.076, 1.776, 0.312], [-4.614, 4.44, 0.312], [-6.152, -3.552, 2.199], [-1.538, 4.44, 2.199], [-4.614, -0.888, 2.199], [-6.152, 1.776, 2.199], [-1.538, -0.888, 2.199], [-3.076, 1.776, 2.199], [-4.614, 4.44, 2.199], [-1.538, 0.888, 2.83], [-3.076, 3.552, 2.83], [-6.152, -1.776, 2.83], [-1.538, 6.215, 2.83], [-3.076, -1.776, 2.83], [-4.614, 0.888, 2.83], [-6.152, 3.552, 2.83], [-1.535, 0.89, 4.726], [-3.075, 3.554, 4.731], [-6.149, -1.771, 4.729], [-1.539, 6.217, 4.725], [-3.077, -1.775, 4.727], [-4.612, 0.888, 4.727], [-6.15, 3.551, 4.726], [-6.149, -3.547, 5.348], [-1.535, 4.443, 5.352], [-4.611, -0.886, 5.359], [-6.15, 1.773, 5.346], [-1.541, -0.887, 5.348], [-3.073, 1.774, 5.349], [-4.616, 4.442, 5.35], [-1.544, -0.89, 7.237], [-6.148, 1.775, 7.232], [-6.152, -3.544, 7.237], [-3.073, 1.771, 7.237], [-4.617, 4.445, 7.242], [-1.532, 4.447, 7.244], [-4.61, -0.886, 7.261], [-7.692, 2.664, 7.836], [-3.075, 5.324, 7.869], [-4.608, 2.667, 7.853], [-1.545, 2.67, 7.865], [-4.618, -2.662, 7.89], [-6.145, 0.007, 7.886], [-3.071, 0.002, 7.894], [-1.551, 7.986, 9.717], [-4.606, 2.673, 9.736], [-3.071, 5.313, 9.771], [-1.564, 2.674, 9.755], [-4.638, -2.661, 9.811], [-6.132, 0.018, 9.806], [-3.063, -0.004, 9.821], [-6.215, -3.581, 10.376], [-6.154, 1.836, 10.358], [-1.502, -0.92, 10.402], [-4.62, 4.433, 10.412], [-1.516, 4.441, 10.43], [-3.095, 1.796, 10.452], [-4.601, -0.885, 10.492], [-4.924, -3.1, 13.09], [-6.105, 0.496, 13.172], [-3.039, 3.991, 13.172], [-2.098, 0.332, 13.306], [-0.843, 3.235, 15.137], [-4.735, 2.638, 16.791], [-1.871, 5.335, 17.061], [-4.333, -1.456, 16.808], [-1.066, 1.198, 17.256], [-5.596, 0.416, 20.54], [-2.532, 3.078, 20.69], [-4.82, -3.604, 20.587], [-1.8, -0.945, 20.679], [-6.346, -1.852, 24.145], [-3.313, 0.853, 24.161], [-7.12, 2.17, 24.11], [-4.03, 4.853, 24.166]]}, "structure_relaxed_in_r2scan": {"lattice_angstrom": [[-1.538, 7.991, 0.0], [-6.152, -5.327, 0.0], [-1.04, -3.239, 40.443]], "species": ["Sr", "Sr", "Sr", "Sr", "C", "C", "C", "C", "C", "C", "C", "Si", "Si", "Si", "Si", "Si", "Si", "Si", "C", "C", "C", "C", "C", "C", "C", "Si", "Si", "Si", "Si", "Si", "Si", "Si", "C", "C", "C", "C", "C", "C", "C", "Si", "Si", "Si", "Si", "Si", "Si", "Si", "C", "C", "C", "C", "C", "C", "C", "Si", "Si", "Si", "Si", "Si", "Si", "Si", "C", "C", "C", "C", "C", "C", "C", "Si", "Si", "Si", "Si", "Si", "Si", "Si", "C", "C", "C", "C", "C", "C", "C", "Si", "Si", "Si", "Si", "Si", "Si", "Si", "C", "C", "C", "C", "C", "C", "C", "Si", "Si", "Si", "Si", "Si", "Si", "Si", "C", "C", "C", "C", "C", "C", "C", "Si", "Si", "Si", "Si", "Si", "Si", "Si", "C", "C", "C", "C", "C", "C", "C", "Si", "Si", "Si", "Si", "Si", "Si", "Si", "Sr", "Sr", "Sr", "Sr", "Si", "Sr", "Sr", "Sr", "Sr", "Sr", "Sr", "Sr", "Sr", "Sr", "Sr", "Sr", "Sr"], "cartesian_positions_angstrom": [[-3.088, 1.78, -12.475], [-6.348, -1.333, -12.344], [-2.612, -1.826, -12.341], [-6.434, 3.178, -12.338], [-4.614, -2.663, -10.52], [-1.56, 2.678, -10.42], [-3.054, 0.014, -10.421], [-4.614, 2.639, -10.422], [-3.07, 5.33, -10.302], [-7.689, 2.661, -10.294], [-6.155, 0.002, -10.296], [-6.173, -3.526, -9.814], [-4.621, 4.408, -9.815], [-4.582, -0.881, -9.814], [-1.524, -0.862, -9.749], [-1.568, 4.44, -9.747], [-6.134, 1.75, -9.75], [-3.075, 1.776, -9.724], [-4.625, 4.439, -7.886], [-6.148, -3.543, -7.884], [-4.609, -0.898, -7.884], [-3.077, 1.775, -7.85], [-6.15, 1.778, -7.847], [-1.544, -0.886, -7.845], [-1.538, 4.434, -7.845], [-6.156, 3.556, -7.253], [-6.147, -1.775, -7.251], [-3.08, -1.782, -7.252], [-1.53, 0.892, -7.245], [-3.086, 3.557, -7.245], [-4.615, 0.876, -7.245], [-1.539, 6.215, -7.24], [-1.535, 0.891, -5.344], [-3.081, 3.552, -5.344], [-6.149, -1.776, -5.346], [-1.539, 6.215, -5.34], [-3.078, -1.778, -5.346], [-4.613, 0.883, -5.344], [-6.153, 3.554, -5.347], [-6.15, -3.55, -4.728], [-1.538, 4.438, -4.73], [-4.614, -0.891, -4.728], [-6.151, 1.776, -4.73], [-1.54, -0.888, -4.73], [-3.077, 1.776, -4.729], [-4.617, 4.44, -4.728], [-6.152, -3.552, -2.836], [-1.538, 4.44, -2.836], [-4.614, -0.888, -2.836], [-6.152, 1.776, -2.836], [-1.538, -0.888, -2.836], [-3.076, 1.776, -2.836], [-4.614, 4.44, -2.836], [-4.614, -2.664, -2.205], [-6.152, 0.0, -2.205], [-3.076, 0.0, -2.205], [-4.614, 2.664, -2.205], [0.0, 0.0, -2.205], [-1.538, 2.664, -2.205], [-3.076, 5.327, -2.205], [-4.614, -2.664, -0.312], [-6.152, 0.0, -0.312], [-3.076, 0.0, -0.312], [-4.614, 2.664, -0.312], [0.0, 0.0, -0.312], [-1.538, 2.664, -0.312], [-3.076, 5.327, -0.312], [-6.152, -3.552, 0.312], [-1.538, 4.44, 0.312], [-4.614, -0.888, 0.312], [-6.152, 1.776, 0.312], [-1.538, -0.888, 0.312], [-3.076, 1.776, 0.312], [-4.614, 4.44, 0.312], [-6.152, -3.552, 2.199], [-1.538, 4.44, 2.199], [-4.614, -0.888, 2.199], [-6.152, 1.776, 2.199], [-1.538, -0.888, 2.199], [-3.076, 1.776, 2.199], [-4.614, 4.44, 2.199], [-1.538, 0.888, 2.83], [-3.076, 3.552, 2.83], [-6.152, -1.776, 2.83], [-1.538, 6.215, 2.83], [-3.076, -1.776, 2.83], [-4.614, 0.888, 2.83], [-6.152, 3.552, 2.83], [-1.536, 0.889, 4.728], [-3.075, 3.554, 4.739], [-6.148, -1.769, 4.733], [-1.54, 6.217, 4.728], [-3.082, -1.772, 4.731], [-4.612, 0.887, 4.731], [-6.153, 3.553, 4.727], [-6.15, -3.544, 5.344], [-1.532, 4.446, 5.353], [-4.613, -0.883, 5.368], [-6.151, 1.775, 5.34], [-1.544, -0.889, 5.343], [-3.072, 1.772, 5.349], [-4.62, 4.445, 5.348], [-1.546, -0.895, 7.235], [-6.149, 1.779, 7.23], [-6.154, -3.541, 7.237], [-3.069, 1.767, 7.242], [-4.626, 4.448, 7.243], [-1.526, 4.451, 7.255], [-4.612, -0.881, 7.291], [-7.698, 2.666, 7.818], [-3.078, 5.317, 7.86], [-4.604, 2.666, 7.84], [-1.544, 2.671, 7.865], [-4.627, -2.663, 7.905], [-6.146, 0.023, 7.905], [-3.06, 0.0, 7.912], [-1.561, 7.992, 9.689], [-4.596, 2.678, 9.722], [-3.069, 5.291, 9.758], [-1.563, 2.676, 9.761], [-4.659, -2.658, 9.839], [-6.122, 0.053, 9.856], [-3.041, -0.014, 9.846], [-6.234, -3.588, 10.39], [-6.154, 1.886, 10.312], [-1.479, -0.954, 10.394], [-4.635, 4.439, 10.383], [-1.506, 4.443, 10.429], [-3.095, 1.789, 10.468], [-4.583, -0.874, 10.544], [-4.89, -2.991, 12.981], [-6.205, 0.47, 13.017], [-3.072, 3.84, 12.957], [-2.096, 0.318, 13.135], [-0.949, 3.106, 15.052], [-4.617, 2.582, 16.606], [-1.875, 5.263, 16.996], [-4.422, -1.503, 16.714], [-1.024, 1.12, 17.268], [-5.541, 0.456, 20.416], [-2.453, 3.08, 20.687], [-4.745, -3.595, 20.559], [-1.789, -0.945, 20.674], [-6.358, -1.878, 24.129], [-3.342, 0.821, 24.135], [-7.143, 2.067, 24.131], [-4.024, 4.81, 24.254]]}}, {"contact_face": "(111)", "contact_strains_percent": [7.0, 7.0], "area_angstrom2": 73.7, "formula": "C81Si82Sr21", "electron_barrier_eV": 1.55, "hole_barrier_eV": 1.59, "interface_energy_J_per_m2": 1.38, "rough_electron_barrier_at_the_opposite_face_eV": 2.82, "k_mesh": [4, 4, 1], "largest_force_eV_per_angstrom": 0.122, "relaxation_settled": true, "thickest_mixed_layer_angstrom": 0.0, "contact_atoms": 21, "contact_atoms_over_3.6_angstrom_from_the_semiconductors": 12, "structure_from_the_learned_potential": {"lattice_angstrom": [[9.227, 0.0, 0.0], [-4.614, 7.991, 0.0], [2.082, -2.128, 39.682]], "species": ["Sr", "Sr", "Sr", "Sr", "Sr", "C", "C", "C", "C", "C", "C", "C", "C", "C", "Si", "Si", "Si", "Si", "Si", "Si", "Si", "Si", "Si", "C", "C", "C", "C", "C", "C", "C", "C", "C", "Si", "Si", "Si", "Si", "Si", "Si", "Si", "Si", "Si", "C", "C", "C", "C", "C", "C", "C", "C", "C", "Si", "Si", "Si", "Si", "Si", "Si", "Si", "Si", "Si", "C", "C", "C", "C", "C", "C", "C", "C", "C", "Si", "Si", "Si", "Si", "Si", "Si", "Si", "Si", "Si", "C", "C", "C", "C", "C", "C", "C", "C", "C", "Si", "Si", "Si", "Si", "Si", "Si", "Si", "Si", "Si", "C", "C", "C", "C", "C", "C", "C", "C", "C", "Si", "Si", "Si", "Si", "Si", "Si", "Si", "Si", "Si", "C", "C", "C", "C", "C", "C", "C", "C", "C", "Si", "Si", "Si", "Si", "Si", "Si", "Si", "Si", "Si", "C", "C", "C", "C", "C", "C", "C", "C", "C", "Si", "Si", "Si", "Si", "Si", "Si", "Si", "Si", "Si", "C", "C", "C", "C", "C", "C", "C", "C", "C", "Si", "Si", "Si", "Si", "Si", "Si", "Si", "Si", "Si", "Si", "Sr", "Sr", "Sr", "Sr", "Sr", "Sr", "Sr", "Sr", "Sr", "Sr", "Sr", "Sr", "Sr", "Sr", "Sr", "Sr"], "cartesian_positions_angstrom": [[-1.87, 4.643, -12.485], [3.491, 3.598, -12.381], [1.694, 0.52, -12.377], [7.527, 1.114, -12.336], [1.278, 6.235, -12.334], [1.572, 2.64, -10.493], [-0.011, 0.022, -10.451], [3.049, 5.318, -10.451], [1.537, 7.987, -10.425], [-0.04, 5.312, -10.4], [-1.549, 2.699, -10.397], [-1.548, 7.972, -10.366], [4.621, 2.673, -10.364], [6.147, 5.325, -10.352], [0.015, 1.804, -9.838], [1.517, 4.406, -9.839], [3.091, 7.091, -9.832], [3.095, 1.76, -9.811], [-0.026, 7.11, -9.803], [6.128, 1.788, -9.8], [-3.096, 7.084, -9.795], [4.617, 4.459, -9.793], [-1.544, 4.439, -9.707], [0.007, 1.78, -7.889], [1.534, 4.426, -7.889], [3.08, 7.097, -7.887], [0.002, 7.096, -7.867], [3.074, 1.773, -7.865], [6.154, 1.771, -7.865], [-3.085, 7.105, -7.859], [4.604, 4.44, -7.858], [-1.542, 4.438, -7.818], [1.542, 6.207, -7.276], [7.696, 0.884, -7.275], [1.537, 0.888, -7.264], [3.071, 3.547, -7.264], [4.614, 0.883, -7.258], [4.61, 6.213, -7.252], [0.005, 3.545, -7.25], [-1.541, 6.224, -7.243], [6.14, 3.544, -7.243], [1.54, 6.21, -5.356], [4.614, 0.886, -5.347], [3.074, 3.55, -5.349], [4.614, 6.214, -5.343], [7.693, 0.885, -5.356], [6.148, 3.549, -5.339], [-1.539, 6.217, -5.339], [1.537, 0.888, -5.349], [0.003, 3.548, -5.344], [3.075, 7.101, -4.74], [6.153, 1.771, -4.738], [4.61, 4.438, -4.736], [-3.078, 7.104, -4.736], [0.001, 1.772, -4.737], [-1.538, 4.438, -4.737], [0.003, 7.101, -4.739], [3.075, 1.774, -4.739], [1.54, 4.437, -4.737], [3.076, 7.103, -2.836], [6.152, 1.776, -2.836], [4.614, 4.44, -2.836], [-3.076, 7.103, -2.836], [0.0, 1.776, -2.836], [-1.538, 4.44, -2.836], [0.0, 7.103, -2.836], [3.076, 1.776, -2.836], [1.538, 4.44, -2.836], [0.0, 0.0, -2.205], [7.69, 2.664, -2.205], [6.152, 5.327, -2.205], [-1.538, 7.991, -2.205], [1.538, 2.664, -2.205], [0.0, 5.327, -2.205], [1.538, 7.991, -2.205], [4.614, 2.664, -2.205], [3.076, 5.327, -2.205], [0.0, 0.0, -0.312], [7.69, 2.664, -0.312], [6.152, 5.327, -0.312], [-1.538, 7.991, -0.312], [1.538, 2.664, -0.312], [0.0, 5.327, -0.312], [1.538, 7.991, -0.312], [4.614, 2.664, -0.312], [3.076, 5.327, -0.312], [3.076, 7.103, 0.312], [6.152, 1.776, 0.312], [4.614, 4.44, 0.312], [-3.076, 7.103, 0.312], [0.0, 1.776, 0.312], [-1.538, 4.44, 0.312], [0.0, 7.103, 0.312], [3.076, 1.776, 0.312], [1.538, 4.44, 0.312], [3.076, 7.103, 2.199], [6.152, 1.776, 2.199], [4.614, 4.44, 2.199], [-3.076, 7.103, 2.199], [0.0, 1.776, 2.199], [-1.538, 4.44, 2.199], [0.0, 7.103, 2.199], [3.076, 1.776, 2.199], [1.538, 4.44, 2.199], [1.538, 6.215, 2.83], [4.614, 0.888, 2.83], [3.076, 3.552, 2.83], [4.614, 6.215, 2.83], [7.69, 0.888, 2.83], [6.152, 3.552, 2.83], [-1.538, 6.215, 2.83], [1.538, 0.888, 2.83], [0.0, 3.552, 2.83], [1.546, 6.216, 4.732], [4.619, 0.893, 4.732], [3.076, 3.551, 4.712], [4.606, 6.215, 4.732], [7.69, 0.887, 4.746], [6.149, 3.544, 4.732], [-1.538, 6.214, 4.731], [1.534, 0.893, 4.732], [0.002, 3.544, 4.732], [3.076, 7.105, 5.375], [6.154, 1.773, 5.375], [4.604, 4.433, 5.342], [-3.085, 7.107, 5.34], [-0.002, 1.774, 5.376], [-1.538, 4.428, 5.341], [0.009, 7.108, 5.34], [3.076, 1.786, 5.342], [1.547, 4.434, 5.341], [0.01, 7.113, 7.225], [-3.091, 7.112, 7.224], [-1.541, 4.427, 7.225], [4.596, 4.433, 7.227], [3.073, 1.795, 7.228], [1.55, 4.434, 7.227], [-0.009, 1.773, 7.296], [6.158, 1.773, 7.295], [3.074, 7.114, 7.296], [6.135, 5.322, 7.806], [3.073, 0.016, 7.804], [0.01, 5.322, 7.805], [3.073, 5.325, 7.89], [4.608, 2.668, 7.889], [1.539, 2.669, 7.891], [-1.54, 2.672, 7.932], [1.53, 7.99, 7.932], [-4.61, 7.99, 7.933], [3.072, 0.029, 9.652], [6.124, 5.319, 9.654], [0.019, 5.318, 9.653], [3.072, 5.336, 9.797], [4.613, 2.667, 9.796], [1.532, 2.666, 9.798], [-1.543, 2.691, 9.9], [1.512, 7.983, 9.9], [-4.597, 7.985, 9.902], [-2.976, 7.047, 10.316], [-0.108, 7.047, 10.316], [-1.543, 4.561, 10.313], [3.073, 1.748, 10.424], [1.509, 4.459, 10.424], [4.634, 4.459, 10.427], [3.071, 7.07, 10.535], [0.029, 1.801, 10.536], [6.114, 1.8, 10.535], [-1.548, 6.218, 12.224], [3.067, 3.52, 13.082], [-4.172, 7.735, 13.114], [1.079, 7.732, 13.111], [-1.546, 3.189, 13.113], [0.808, 2.227, 16.674], [-1.539, 6.239, 16.228], [5.382, 2.24, 16.644], [3.064, 6.214, 16.691], [-1.54, 3.625, 19.958], [-3.803, 7.545, 20.012], [3.086, 3.567, 20.093], [0.658, 7.596, 19.994], [5.457, 4.854, 23.466], [7.671, 0.87, 23.352], [0.771, 4.955, 23.405], [2.946, 0.979, 23.632]]}, "structure_relaxed_in_r2scan": {"lattice_angstrom": [[9.227, 0.0, 0.0], [-4.614, 7.991, 0.0], [1.894, -2.004, 39.549]], "species": ["Sr", "Sr", "Sr", "Sr", "Sr", "C", "C", "C", "C", "C", "C", "C", "C", "C", "Si", "Si", "Si", "Si", "Si", "Si", "Si", "Si", "Si", "C", "C", "C", "C", "C", "C", "C", "C", "C", "Si", "Si", "Si", "Si", "Si", "Si", "Si", "Si", "Si", "C", "C", "C", "C", "C", "C", "C", "C", "C", "Si", "Si", "Si", "Si", "Si", "Si", "Si", "Si", "Si", "C", "C", "C", "C", "C", "C", "C", "C", "C", "Si", "Si", "Si", "Si", "Si", "Si", "Si", "Si", "Si", "C", "C", "C", "C", "C", "C", "C", "C", "C", "Si", "Si", "Si", "Si", "Si", "Si", "Si", "Si", "Si", "C", "C", "C", "C", "C", "C", "C", "C", "C", "Si", "Si", "Si", "Si", "Si", "Si", "Si", "Si", "Si", "C", "C", "C", "C", "C", "C", "C", "C", "C", "Si", "Si", "Si", "Si", "Si", "Si", "Si", "Si", "Si", "C", "C", "C", "C", "C", "C", "C", "C", "C", "Si", "Si", "Si", "Si", "Si", "Si", "Si", "Si", "Si", "C", "C", "C", "C", "C", "C", "C", "C", "C", "Si", "Si", "Si", "Si", "Si", "Si", "Si", "Si", "Si", "Si", "Sr", "Sr", "Sr", "Sr", "Sr", "Sr", "Sr", "Sr", "Sr", "Sr", "Sr", "Sr", "Sr", "Sr", "Sr", "Sr"], "cartesian_positions_angstrom": [[-1.863, 4.632, -12.427], [3.488, 3.591, -12.331], [1.705, 0.526, -12.325], [7.532, 1.1, -12.284], [1.287, 6.236, -12.282], [1.578, 2.641, -10.481], [-0.002, 0.016, -10.431], [3.062, 5.319, -10.433], [1.54, 7.99, -10.401], [-0.036, 5.31, -10.385], [-1.541, 2.703, -10.382], [-1.538, 7.968, -10.328], [4.634, 2.674, -10.333], [6.154, 5.326, -10.326], [0.025, 1.808, -9.824], [1.523, 4.402, -9.823], [3.1, 7.088, -9.812], [3.103, 1.762, -9.795], [-0.017, 7.105, -9.772], [6.14, 1.788, -9.77], [-3.093, 7.079, -9.767], [4.626, 4.465, -9.767], [-1.534, 4.438, -9.682], [0.006, 1.782, -7.888], [1.536, 4.431, -7.888], [3.081, 7.1, -7.883], [0.004, 7.1, -7.859], [3.076, 1.776, -7.866], [6.157, 1.773, -7.859], [-3.082, 7.109, -7.851], [4.605, 4.442, -7.851], [-1.542, 4.442, -7.813], [1.544, 6.21, -7.266], [7.697, 0.884, -7.266], [1.534, 0.892, -7.257], [3.07, 3.553, -7.256], [4.619, 0.884, -7.251], [4.608, 6.218, -7.244], [0.008, 3.548, -7.245], [-1.538, 6.227, -7.236], [6.141, 3.546, -7.236], [1.541, 6.212, -5.353], [4.613, 0.888, -5.344], [3.074, 3.551, -5.347], [4.614, 6.215, -5.339], [7.694, 0.887, -5.353], [6.148, 3.551, -5.337], [-1.539, 6.219, -5.337], [1.538, 0.891, -5.347], [0.002, 3.55, -5.341], [3.075, 7.104, -4.733], [6.153, 1.774, -4.732], [4.61, 4.439, -4.729], [-3.077, 7.107, -4.729], [0.0, 1.775, -4.731], [-1.539, 4.44, -4.73], [0.003, 7.103, -4.732], [3.075, 1.777, -4.732], [1.539, 4.44, -4.731], [3.076, 7.103, -2.836], [6.152, 1.776, -2.836], [4.614, 4.44, -2.836], [-3.076, 7.103, -2.836], [0.0, 1.776, -2.836], [-1.538, 4.44, -2.836], [0.0, 7.103, -2.836], [3.076, 1.776, -2.836], [1.538, 4.44, -2.836], [0.0, 0.0, -2.205], [7.69, 2.664, -2.205], [6.152, 5.327, -2.205], [-1.538, 7.991, -2.205], [1.538, 2.664, -2.205], [0.0, 5.327, -2.205], [1.538, 7.991, -2.205], [4.614, 2.664, -2.205], [3.076, 5.327, -2.205], [0.0, 0.0, -0.312], [7.69, 2.664, -0.312], [6.152, 5.327, -0.312], [-1.538, 7.991, -0.312], [1.538, 2.664, -0.312], [0.0, 5.327, -0.312], [1.538, 7.991, -0.312], [4.614, 2.664, -0.312], [3.076, 5.327, -0.312], [3.076, 7.103, 0.312], [6.152, 1.776, 0.312], [4.614, 4.44, 0.312], [-3.076, 7.103, 0.312], [0.0, 1.776, 0.312], [-1.538, 4.44, 0.312], [0.0, 7.103, 0.312], [3.076, 1.776, 0.312], [1.538, 4.44, 0.312], [3.076, 7.103, 2.199], [6.152, 1.776, 2.199], [4.614, 4.44, 2.199], [-3.076, 7.103, 2.199], [0.0, 1.776, 2.199], [-1.538, 4.44, 2.199], [0.0, 7.103, 2.199], [3.076, 1.776, 2.199], [1.538, 4.44, 2.199], [1.538, 6.215, 2.83], [4.614, 0.888, 2.83], [3.076, 3.552, 2.83], [4.614, 6.215, 2.83], [7.69, 0.888, 2.83], [6.152, 3.552, 2.83], [-1.538, 6.215, 2.83], [1.538, 0.888, 2.83], [0.0, 3.552, 2.83], [1.547, 6.215, 4.731], [4.618, 0.896, 4.731], [3.076, 3.552, 4.71], [4.605, 6.215, 4.731], [7.69, 0.888, 4.749], [6.147, 3.545, 4.731], [-1.538, 6.216, 4.732], [1.535, 0.896, 4.731], [0.006, 3.545, 4.731], [3.076, 7.107, 5.377], [6.155, 1.774, 5.377], [4.603, 4.434, 5.338], [-3.087, 7.11, 5.334], [-0.002, 1.775, 5.377], [-1.538, 4.426, 5.334], [0.012, 7.11, 5.334], [3.076, 1.788, 5.338], [1.549, 4.434, 5.337], [0.014, 7.112, 7.216], [-3.09, 7.112, 7.217], [-1.538, 4.424, 7.216], [4.598, 4.431, 7.221], [3.077, 1.795, 7.221], [1.554, 4.431, 7.22], [-0.004, 1.775, 7.304], [6.157, 1.774, 7.304], [3.076, 7.11, 7.304], [6.139, 5.321, 7.787], [3.076, 0.015, 7.786], [0.012, 5.321, 7.786], [3.076, 5.32, 7.891], [4.608, 2.668, 7.893], [1.546, 2.669, 7.89], [-1.538, 2.675, 7.94], [1.528, 7.987, 7.941], [-4.605, 7.988, 7.941], [3.076, 0.019, 9.636], [6.136, 5.32, 9.636], [0.014, 5.319, 9.634], [3.077, 5.321, 9.807], [4.612, 2.667, 9.81], [1.548, 2.67, 9.806], [-1.535, 2.697, 9.916], [1.509, 7.975, 9.917], [-4.587, 7.977, 9.918], [-2.968, 7.042, 10.297], [-0.108, 7.041, 10.297], [-1.538, 4.565, 10.297], [3.079, 1.728, 10.41], [1.496, 4.466, 10.405], [4.657, 4.464, 10.413], [3.074, 7.059, 10.573], [0.043, 1.802, 10.57], [6.119, 1.796, 10.578], [-1.542, 6.218, 12.214], [3.059, 3.555, 12.926], [-4.194, 7.747, 12.999], [1.085, 7.746, 13.013], [-1.532, 3.178, 13.01], [0.784, 2.212, 16.655], [-1.57, 6.223, 15.951], [5.356, 2.258, 16.617], [3.07, 6.21, 16.632], [-1.511, 3.603, 19.881], [-3.8, 7.502, 19.912], [3.125, 3.552, 20.062], [0.654, 7.554, 19.925], [5.545, 4.805, 23.421], [7.66, 0.815, 23.195], [0.832, 4.971, 23.297], [2.949, 0.95, 23.414]]}}], "notes_on_the_results": {"notes": ["in 1 of its 2 cells the two crystals have mixed, so the interface isn't abrupt: the barrier there is that of the mixed layer found, and not of the contact's own crystal and face, and the interface energy includes the heat of that reaction, as far as this thin cell and short search let it go"]}, "run_times": ["structure search with the learned potential PET-MAD, 2 runs (147 to 184 atoms): 399 to 479 s each on 16 vCPUs (Intel Xeon).", "r²SCAN relaxation in our DFT code, 2 runs (147 to 184 atoms): 153 to 213 s each on 16 vCPUs (AMD EPYC).", "r²SCAN single point in our DFT code (147 atoms): 250 s on 16 vCPUs (AMD EPYC).", "r²SCAN single point in our DFT code (184 atoms): 200 s on 16 vCPUs (AMD EPYC)."]}